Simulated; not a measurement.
{"title": "Next cycle's ligand exchange, on α-cristobalite SiO₂(101) with 4.9 single silanols per nm²: first SiCl₄ binds at O–H and loses Cl as HCl; then H₂O replaces the grafted group's Cl with OH, releasing HCl (three times); and in this step InMe₃ binds at the grafted group's O–H and loses Me as CH₄", "sort": "next cycle's ligand exchange", "process": "Steps of this sort occur in a precursor's half-cycle of atomic layer deposition. These molecules and this surface are one of many combinations that were calculated for comparison, and need not be a working process.", "equation": "Si–O–H* + InMe₃ → Si–O–InMe₂* + CH₄", "notation": "A star marks what is bound to the surface. The atoms before a grafted atom count the surface's hydrogens that its ligands have taken, and it may be bonded to more. Me is methyl.", "surface": "α-cristobalite SiO₂(101) with 4.9 single silanols per nm², carrying the product of O–H* + SiCl₄ → O–SiCl₃* + HCl, and then of O–SiCl₃* + H₂O → O–SiCl₂(OH)* + HCl, and then of O–SiCl₂(OH)* + H₂O → O–SiCl(OH)₂* + HCl, and then of O–SiCl(OH)₂* + H₂O → O–Si(OH)₃* + HCl. Its Si atom is bonded to one O of the face's own", "molecules": ["SiCl₄, silicon tetrachloride", "H₂O, water", "InMe₃, trimethylindium (TMIn)", "CH₄, methane"], "series": [{"series": "on α-cristobalite SiO₂(101) with 4.9 single silanols per nm²: first SiCl₄ binds at O–H and loses Cl as HCl; then H₂O replaces the grafted group's Cl with OH, releasing HCl (three times); and in this step MMe₃ binds at the grafted group's O–H and loses Me as CH₄", "what_changes": "the central atom M", "here": "In"}, {"series": "on α-cristobalite SiO₂(101) with 4.9 single silanols per nm², at a grafted M–OH: InMe₃ binds at O–H and loses Me as CH₄", "what_changes": "the hydroxide or amide that is grafted beneath", "here": "Si(OH)₃"}], "method": {"slab": "The slab was cut from the bulk crystal, with two sheets of tetrahedra. Its lowest layers are held at the bulk's places, and their cut bonds are capped with H. Its top was annealed with the learned potential PET-MAD-S 1.6, and r²SCAN+rVV10 then chose among several forms. The cell has r²SCAN+rVV10's own lattice constants. For this record DFT relaxed all but the 40 held atoms of the slab's 118 (Si₃₃H₁₈O₆₇), in a periodic cell of 12.86 by 12.86 Å at 99° (1.63 nm²) that is 27.5 Å high. Any DFT that went into making the slab beforehand, as for its lattice constants, was done in our DFT code, another plane-wave PAW code.", "dft": "Plane-wave PAW DFT in VASP 6.6.1, with a cutoff of 500 eV, the Γ point alone, Gaussian smearing of 0.01 eV and a dipole correction. Each gas is one molecule in a box, at the same cutoff. The PAW datasets are VASP's C_GW_new, H_GW, In_d, O_GW_new and Si, whose projectors are applied in real space on slabs. Structures were converged on r²SCAN+rVV10's own forces, to 0.03 eV/Å unless a doubt says otherwise, by our optimiser, in which a learned potential only chooses the next point. Each energy is then a single point from a fresh start, with its total moment held at a whole number. Where a closed shell on a slab had orbitals that polarise easily, or a narrow gap, a start with opposed moments was tried too, and a triplet if that won, if the gap was narrow or, in r²SCAN+rVV10, if one atom had filled and empty levels close together. A molecule with a small gap was tried at other total moments. Other methods began from r²SCAN+rVV10's moments, and on a slab kept an open shell's total. The lowest state is given, and that search can miss a lower one. The values in HSE06-D3(BJ), rev-vdW-DF2 and RPBE are such single points on r²SCAN+rVV10's structures, and not those methods' own minima or saddles. RPBE has no dispersion term, so can put a state that dispersion binds, as it does a large adsorbed molecule, far too high. Short launches in RPBE start each run, seed its spins, and print the charges of r²SCAN+rVV10's orbitals, which they then hold still. Their energies and forces, of which VASP can warn, aren't used.", "search": "Paths were searched with the potential PET-MAD (PET-MAD-S 1.6, learned from r²SCAN without spin), with D3(BJ) added. From 8 choices of reacting atoms it relaxed 277 poses with the bonds half made, tried to climb from 33 of them to saddles, and drove the bonds from 20 other starts, and found 50 paths, repeats included. The choices were of these sorts: at an OH bonded to one Si, with that group's own hydrogen; at an OH bonded to one Si, with the proton of a neighbour, an OH bonded to one Si. A second learned potential made 178 further searches for saddles and relaxed 200 poses of the adsorbed gas. The path that is given began as the second potential's proposal. 6 of the lowest paths were then tried in DFT. The record gives one that runs downhill from the gas if there is one, and otherwise the lowest, preferring those without side reactions. Each saddle has a negative curvature in DFT, and was followed down on both sides. A lower path, or another reaction altogether, may exist. Any barrier between the gas and the path's start wasn't searched for in DFT.", "clusters": "A value “on a cluster” is the slab's in HSE06-D3(BJ), plus the named method's less HSE06-D3(BJ)'s on C3H13InOSi, which is cut from each structure around the reacting atoms, with H on its 3 cut bonds. A gas is its own cluster. Those runs are PySCF's, all-electron and scalar-relativistic (X2C), with density fitting and no counterpoise correction. The functionals are in x2c-TZVPPall with added diffuse functions, and the VV10 and rVV10 terms are evaluated on densities that were converged without them. CCSD(T) is on restricted Hartree–Fock orbitals in x2c-TZVPPall, with a frozen core, and without the empty natural orbitals that MP2 and HSE06 hardly fill. MP2 adds those orbitals and the step to x2c-QZVPPall with diffuse functions, without extrapolating. Whatever the cluster leaves out, such as most of a molecule's binding by dispersion, stays the hybrid's. As a test of the cut, the change from r²SCAN+rVV10 to HSE06-D3(BJ) in the barrier differs by 0.05 eV between cluster and slab, or 7% of that value. In six other cases, ωB97M-V's values on a cluster lay a mean 0.07 eV (6%) from its values on the whole slab in our DFT code, mostly binding more, and 0.19 eV (25%) for one adsorption.", "zero_point_terms": "They are harmonic, from the vibrations of 16 atoms at and around the reacting bonds, with all the others held. Each is for r²SCAN+rVV10's own states, and needn't suit a method whose value is between others. DFT's are from central differences of 0.03 Å, which soften the turning of an X–H, so that a free H₂'s or HF's reads up to about 200i cm⁻¹. "}, "known_errors": ["This sort of step missed our check against measurements. Against 4 measured apparent activation energies, of silanes with silica's OH and of water with Al–CH₃, with zero-point terms added, r²SCAN+rVV10 was off by 0.27 eV on average (31% of their mean size), and too low in 2. On the same structures the error was 0.26 eV (30%) in HSE06-D3(BJ), 0.28 eV (33%) in rev-vdW-DF2, 0.48 eV (56%) in RPBE. Of 5 differences over 0.3 eV between those cases, r²SCAN+rVV10 had the right sign in 3, and was off by 0.45 eV (55%) on average. One reference was measured in supercritical CO₂, and one is our slope through two measured rates. No barrier of a metal precursor, or on a nitride, was checked. As a rough test of energies, one molecule's ligand exchanges in r²SCAN+rVV10 released this share of a whole cycle's measured heat, which includes the film's condensation: 72% for Al₂O₃. These checks, and any counts of repeated searches, are from calculations in our DFT code, another code. On our DFT code's structures for 81 cases, VASP's barriers and energies differed from that code's by a mean 0.016 eV in r²SCAN+rVV10 (1.4% of their mean size), by 0.009 eV or less in HSE06-D3(BJ) and RPBE (under 1%), and by 0.031 eV in rev-vdW-DF2 (3%). In the 38 quickest of 64 cases that were repeated whole, r²SCAN+rVV10's values differed by a median 0.013 eV (1%). But three of those searches ended with another path or site, and had values up to fourfold, or 1.5 eV, apart.", "In 97 random steps of this kind, searched with one potential, a second search with twice the tries found a path more than 0.1 eV lower, or one with no barrier, in 16, where barriers averaged 0.9 eV. Three slower ones hadn't ended, and neither search can find a mechanism that wasn't among its routes.", "In our DFT code, a finer k-mesh moved barriers and reaction energies by under 0.01 eV on average (under 1%), and by 0.17 eV at most.", "Energies are electronic ones, extrapolated to no smearing, with no zero-point, thermal or entropy terms and no spin–orbit coupling. They hold for this slab and coverage, and the slab's size wasn't varied for this case."], "reacting_bonds": {"site_and_mechanism": "at an OH bonded to one Si, with that group's own hydrogen", "bonds_to_form": ["H118–C120", "In119–O117"], "bonds_to_break": ["O117–H118", "In119–C120"]}, "outcome": "One saddle was found on the path.", "values": [{"quantity": "barrier", "definition": "The energy of the saddle less that of the path's start.", "eV": {"r²SCAN+rVV10": 0.64, "CCSD(T) on a cluster": 0.83, "HSE06-D3(BJ)": 0.68, "rev-vdW-DF2": 0.59, "RPBE": 0.59, "ωB97M-V on a cluster": 0.8}, "agreement": "The slab's 3 methods with dispersion span 0.09 eV, or 14% of r²SCAN+rVV10's value.", "zero_point_term_to_add_eV": {"r²SCAN+rVV10": -0.11}}, {"quantity": "saddle's energy from the gas", "definition": "The energy of the saddle less that of the reactants apart. It's negative where the saddle lies below the gas's level.", "eV": {"r²SCAN+rVV10": -0.26, "CCSD(T) on a cluster": -0.11, "HSE06-D3(BJ)": -0.22, "rev-vdW-DF2": -0.16, "RPBE": 0.66, "ωB97M-V on a cluster": -0.14}, "agreement": "The slab's 3 methods with dispersion agree on the sign, and span 0.10 eV, or 38% of r²SCAN+rVV10's value. RPBE, without dispersion, has the opposite sign to r²SCAN+rVV10.", "zero_point_term_to_add_eV": {"r²SCAN+rVV10": -0.06}}, {"quantity": "reverse barrier", "definition": "The energy of the saddle less that of the path's end.", "eV": {"r²SCAN+rVV10": 1.48, "CCSD(T) on a cluster": 1.63, "HSE06-D3(BJ)": 1.46, "rev-vdW-DF2": 1.44, "RPBE": 1.43, "ωB97M-V on a cluster": 1.58}, "agreement": "The slab's 3 methods with dispersion span 0.04 eV, or 3% of r²SCAN+rVV10's value.", "zero_point_term_to_add_eV": {"r²SCAN+rVV10": -0.13}}, {"quantity": "largest rise", "definition": "Each method's own largest rise from one state to a later one, between the reactants and the products, among the states that it calculated. In r²SCAN+rVV10 it's from the path's start to the saddle.", "eV": {"r²SCAN+rVV10": 0.64, "CCSD(T) on a cluster": 0.83, "HSE06-D3(BJ)": 0.68, "rev-vdW-DF2": 0.59, "RPBE": 0.66, "ωB97M-V on a cluster": 0.8}, "agreement": "The slab's 3 methods with dispersion span 0.09 eV, or 14% of r²SCAN+rVV10's value.", "zero_point_term_to_add_eV": {"r²SCAN+rVV10": -0.11}}, {"quantity": "adsorption energy", "definition": "The energy of the path's start less that of the reactants apart. It's negative where the gas binds, before it reacts. Only places near the reacting sites were searched.", "eV": {"r²SCAN+rVV10": -0.91, "CCSD(T) on a cluster": -0.94, "HSE06-D3(BJ)": -0.9, "rev-vdW-DF2": -0.75, "RPBE": 0.07, "ωB97M-V on a cluster": -0.94}, "agreement": "The slab's 3 methods with dispersion agree on the sign, and span 0.16 eV, or 18% of r²SCAN+rVV10's value. RPBE, without dispersion, has the opposite sign to r²SCAN+rVV10.", "zero_point_term_to_add_eV": {"r²SCAN+rVV10": 0.05}}, {"quantity": "reaction energy", "definition": "The energy of the products apart less that of the reactants apart. It's negative where the step releases energy. The surface after was relaxed from this path's end, and may not be in its lowest form.", "eV": {"r²SCAN+rVV10": -1.57, "CCSD(T) on a cluster": -1.58, "HSE06-D3(BJ)": -1.53, "rev-vdW-DF2": -1.47, "RPBE": -0.78, "ωB97M-V on a cluster": -1.55}, "agreement": "The slab's 3 methods with dispersion agree on the sign, and span 0.10 eV, or 6% of r²SCAN+rVV10's value. RPBE, without dispersion, has the same sign as r²SCAN+rVV10.", "zero_point_term_to_add_eV": {"r²SCAN+rVV10": 0.04}}, {"quantity": "reaction energy to the lowest product found", "definition": "The same equation's energy, to the lowest product of a separate search over sites and conformers, which a learned potential proposed and DFT relaxed. No path to that product was calculated. This case's series take this value. Its route or site, before it relaxed: at an OH bonded to one Si, with that group's own hydrogen. In it O111 is bonded to Si110 and In119; In119 is bonded to O111, C128, C120 and O103.", "eV": {"r²SCAN+rVV10": -1.86, "HSE06-D3(BJ)": -1.76, "rev-vdW-DF2": -1.73, "RPBE": -1.15}, "agreement": "The slab's 3 methods with dispersion agree on the sign, and span 0.13 eV, or 7% of r²SCAN+rVV10's value. RPBE, without dispersion, has the same sign as r²SCAN+rVV10."}, {"quantity": "reaction energy before anything leaves", "definition": "The energy of the path's end less that of the reactants apart.", "eV": {"r²SCAN+rVV10": -1.74, "CCSD(T) on a cluster": -1.74, "HSE06-D3(BJ)": -1.68, "rev-vdW-DF2": -1.6, "RPBE": -0.77, "ωB97M-V on a cluster": -1.71}, "agreement": "The slab's 3 methods with dispersion agree on the sign, and span 0.14 eV, or 8% of r²SCAN+rVV10's value. RPBE, without dispersion, has the same sign as r²SCAN+rVV10.", "zero_point_term_to_add_eV": {"r²SCAN+rVV10": 0.07}}, {"quantity": "desorption energy of what leaves", "definition": "The energy of the products apart less that of the path's end. It includes the surface's relaxation afterwards, and no barrier to it was searched for.", "eV": {"r²SCAN+rVV10": 0.17, "CCSD(T) on a cluster": 0.16, "HSE06-D3(BJ)": 0.15, "rev-vdW-DF2": 0.12, "RPBE": -0.01, "ωB97M-V on a cluster": 0.16}, "agreement": "The slab's 3 methods with dispersion agree on the sign, and span 0.05 eV, or 29% of r²SCAN+rVV10's value.", "zero_point_term_to_add_eV": {"r²SCAN+rVV10": -0.03}}], "rate_constants": {"about": "log₁₀ of rates in s⁻¹ over one saddle at one site, by harmonic transition-state theory. Each takes its method's energies, and r²SCAN+rVV10's quantum vibrations of the atoms that the zero-point terms cover, with those under 50 cm⁻¹ raised to that. The spread is that of the methods with dispersion. It isn't the whole error, since tunnelling, other paths, anharmonic motion and the other atoms' entropy are left out. None is given where a barrier is too low for the theory, or from a molecule that the method binds by under 3kT. They haven't been checked against measurements, and aren't rates of growth or etching.", "tables": [{"of": "From the gas over the saddle. It's for a free site and an ideal gas at 1 Torr, and holds while adsorbed molecules mostly desorb again. None is given where they would mostly fill the site.", "rates": [{"celsius": 100, "log10_per_second": {"r²SCAN+rVV10": 4.6, "CCSD(T) on a cluster": 2.6, "HSE06-D3(BJ)": 4.1, "rev-vdW-DF2": 3.2, "RPBE": -7.8, "ωB97M-V on a cluster": 3.0}, "spread_in_decades": 2.0}, {"celsius": 200, "log10_per_second": {"r²SCAN+rVV10": 3.8, "CCSD(T) on a cluster": 2.2, "HSE06-D3(BJ)": 3.4, "rev-vdW-DF2": 2.7, "RPBE": -6.0, "ωB97M-V on a cluster": 2.5}, "spread_in_decades": 1.6}, {"celsius": 300, "log10_per_second": {"r²SCAN+rVV10": 3.3, "CCSD(T) on a cluster": 2.0, "HSE06-D3(BJ)": 2.9, "rev-vdW-DF2": 2.4, "RPBE": -4.8, "ωB97M-V on a cluster": 2.2}, "spread_in_decades": 1.3}, {"celsius": 400, "log10_per_second": {"r²SCAN+rVV10": 3.0, "CCSD(T) on a cluster": 1.8, "HSE06-D3(BJ)": 2.7, "rev-vdW-DF2": 2.2, "RPBE": -3.9, "ωB97M-V on a cluster": 2.0}, "spread_in_decades": 1.2}]}, {"of": "From the path's start over the saddle. The molecule can desorb instead, so this doesn't rank gases by how readily they react.", "rates": [{"celsius": 100, "log10_per_second": {"r²SCAN+rVV10": 5.4, "CCSD(T) on a cluster": 2.9, "HSE06-D3(BJ)": 4.9, "rev-vdW-DF2": 6.2, "RPBE": null, "ωB97M-V on a cluster": 3.3}, "spread_in_decades": 3.3}, {"celsius": 200, "log10_per_second": {"r²SCAN+rVV10": 7.0, "CCSD(T) on a cluster": 5.0, "HSE06-D3(BJ)": 6.5, "rev-vdW-DF2": 7.5, "RPBE": null, "ωB97M-V on a cluster": 5.3}, "spread_in_decades": 2.5}, {"celsius": 300, "log10_per_second": {"r²SCAN+rVV10": 8.0, "CCSD(T) on a cluster": 6.3, "HSE06-D3(BJ)": 7.6, "rev-vdW-DF2": 8.4, "RPBE": null, "ωB97M-V on a cluster": 6.6}, "spread_in_decades": 2.1}, {"celsius": 400, "log10_per_second": {"r²SCAN+rVV10": 8.7, "CCSD(T) on a cluster": 7.3, "HSE06-D3(BJ)": 8.4, "rev-vdW-DF2": 9.1, "RPBE": null, "ωB97M-V on a cluster": 7.5}, "spread_in_decades": 1.8}]}, {"of": "Backwards from the path's end over the saddle. The molecule can desorb instead, so this doesn't rank gases by how readily they react.", "rates": [{"celsius": 100, "log10_per_second": {"r²SCAN+rVV10": -6.5, "CCSD(T) on a cluster": -8.5, "HSE06-D3(BJ)": -6.1, "rev-vdW-DF2": null, "RPBE": null, "ωB97M-V on a cluster": -7.7}}, {"celsius": 200, "log10_per_second": {"r²SCAN+rVV10": -2.6, "CCSD(T) on a cluster": -4.2, "HSE06-D3(BJ)": null, "rev-vdW-DF2": null, "RPBE": null, "ωB97M-V on a cluster": -3.6}}]}]}, "notes": ["HSE06-D3(BJ)'s exact exchange is on VASP's coarser grid (PRECFOCK = Fast). "], "states": {"about": "All of these are r²SCAN+rVV10's, unless a key names another method. An atom's number is its place in the cell, and a bonded neighbour is any atom within about 1.3 times the sum of the covalent radii, which at a saddle can be a mere contact. Energies count from the surface before the step, with any arriving gas far away. An imaginary wavenumber is from DFT's curvature along a direction that the optimiser's model gave, so its size is roughly a lower limit. Stiff vibrations are the harmonic ones above 1300 cm⁻¹, of the atoms around the reacting bonds alone. A slab's gap and edges are those of the whole thin slab at its k-points, surface states and underside included, so they aren't the material's own. Where a molecule has no bound empty level, its LUMO is a state of its box. The dipole is the whole cell's, and is positive where its positive end is on top. Bader's charges are from VASP's smooth valence density, in basins that critic2 found, and in tests lay up to 0.23 e from those of our DFT code (about 6% of Si's, and 10% of H's). ", "in_order": [{"state": "the surface before the step", "is": "a minimum", "lengths_Å": {"O117–H118": 0.96}, "stiff_vibrations_per_cm": [3867], "bonded_neighbours_Å": {"O117": "H118 0.96, Si110 1.62", "H118": "O117 0.96"}, "bader_charges_e": {"O117": -1.47, "H118": 0.67}, "gap_eV": {"r²SCAN+rVV10": 6.56, "HSE06-D3(BJ)": 7.65}, "band_edges_from_the_vacuum_eV": {"r²SCAN+rVV10": {"highest_filled": -7.95, "lowest_empty": -1.39}, "HSE06-D3(BJ)": {"highest_filled": -8.9, "lowest_empty": -1.25}}, "dipole_e_Å": 0.06}, {"state": "the arriving gas", "is": "a molecule of InC₃H₉", "lengths_Å": {"In119–C120": 2.17}, "bonded_neighbours_Å": {"In119": "C120 2.17, C124 2.17, C128 2.17", "C120": "H123 1.09, H122 1.09, H121 1.09, In119 2.17"}, "bader_charges_e": {"In119": 1.19, "C120": -0.32}, "homo_lumo_gap_eV": {"r²SCAN+rVV10": 4.72, "HSE06-D3(BJ)": 5.37}}, {"state": "the path's start", "is": "a minimum", "energy_eV": -0.91, "lengths_Å": {"H118–C120": 2.89, "In119–O117": 2.46, "O117–H118": 0.96, "In119–C120": 2.18}, "bonded_neighbours_Å": {"O117": "H118 0.96, Si110 1.64, In119 2.46", "H118": "O117 0.96", "In119": "C128 2.17, C120 2.18, C124 2.19, O117 2.46", "C120": "H122 1.09, H121 1.09, H123 1.09, In119 2.18"}, "bader_charges_e": {"O117": -1.46, "H118": 0.67, "In119": 1.27, "C120": -0.38, "sum over the atoms from the gas": 0.01}, "gap_eV": {"r²SCAN+rVV10": 4.29, "HSE06-D3(BJ)": 5.0}, "dipole_e_Å": -0.04}, {"state": "the saddle", "is": "a saddle", "energy_eV": -0.26, "lengths_Å": {"H118–C120": 1.49, "In119–O117": 2.3, "O117–H118": 1.16, "In119–C120": 2.39}, "angles_deg": {"O117–H118–C120": 165, "In119–C120–H118": 61, "H118–O117–In119": 66, "C120–In119–O117": 68}, "imaginary_wavenumber_per_cm": 1042, "bonded_neighbours_Å": {"O117": "H118 1.16, Si110 1.60, In119 2.30", "H118": "O117 1.16, In119 2.11", "In119": "H118 2.11, C128 2.14, C124 2.15, C120 2.39, O117 2.30", "C120": "H121 1.09, H123 1.10, H122 1.10, In119 2.39"}, "bader_charges_e": {"O117": -1.49, "H118": 0.54, "In119": 1.34, "C120": -0.45}, "gap_eV": {"r²SCAN+rVV10": 4.85, "HSE06-D3(BJ)": 5.58}, "dipole_e_Å": 0.04}, {"state": "the path's end", "is": "a minimum", "energy_eV": -1.74, "lengths_Å": {"H118–C120": 1.09, "In119–O117": 2.09, "O117–H118": 2.58, "In119–C120": 3.1}, "bonded_neighbours_Å": {"O117": "Si110 1.58, In119 2.09", "H118": "C120 1.09", "In119": "O117 2.09, C128 2.13, C124 2.14", "C120": "H123 1.09, H121 1.09, H122 1.09, H118 1.09"}, "bader_charges_e": {"O117": -1.49, "H118": 0.02, "In119": 1.39, "C120": -0.05}, "gap_eV": {"r²SCAN+rVV10": 5.07, "HSE06-D3(BJ)": 5.84}, "dipole_e_Å": 0.05}, {"state": "the surface after the step", "is": "a minimum", "lengths_Å": {"In119–O117": 2.09}, "bonded_neighbours_Å": {"O117": "Si110 1.58, In119 2.09", "In119": "O117 2.09, C128 2.13, C124 2.14"}, "bader_charges_e": {"O117": -1.49, "In119": 1.39}, "gap_eV": {"r²SCAN+rVV10": 5.04, "HSE06-D3(BJ)": 5.81}, "band_edges_from_the_vacuum_eV": {"r²SCAN+rVV10": {"highest_filled": -6.76, "lowest_empty": -1.71}, "HSE06-D3(BJ)": {"highest_filled": -7.36, "lowest_empty": -1.54}}, "dipole_e_Å": -0.13}, {"state": "the leaving gas", "is": "a molecule of CH₄", "lengths_Å": {"H118–C120": 1.09}, "bonded_neighbours_Å": {"H118": "C120 1.09", "C120": "H123 1.09, H121 1.09, H118 1.09, H122 1.09"}, "bader_charges_e": {"H118": 0.01, "C120": 0.01}, "homo_lumo_gap_eV": {"r²SCAN+rVV10": 9.67, "HSE06-D3(BJ)": 10.15}}]}, "structures": {"about": "Positions in Å of the reacting groups and the atoms that hold them, with the vacuum along +z. The slab is periodic in its plane, so two bonded atoms may be printed a cell apart. The minima and saddles are r²SCAN+rVV10's.", "the path's start": "Si110 1.06 11.87 15.26; O117 0.80 10.78 16.47; H118 0.65 11.13 17.35; In119 0.45 8.35 16.63; C120 0.31 8.64 18.79; H121 1.25 9.02 19.20; H122 0.08 7.70 19.30; H123 -0.49 9.35 19.04; C124 -1.49 8.28 15.61; H125 -2.14 9.03 16.06; H126 -1.91 7.28 15.74; H127 -1.37 8.48 14.54; C128 2.32 7.80 15.70; H129 2.54 8.50 14.89; H130 3.14 7.84 16.42; H131 2.28 6.79 15.27", "the saddle": "Si110 1.11 11.81 15.29; O117 1.03 10.54 16.27; H118 0.71 10.15 17.31; In119 0.52 8.30 16.31; C120 0.33 9.30 18.47; H121 1.21 9.51 19.09; H122 -0.01 8.30 18.79; H123 -0.49 9.97 18.77; C124 -1.49 8.24 15.54; H125 -2.08 8.99 16.07; H126 -1.90 7.24 15.68; H127 -1.46 8.47 14.47; C128 2.39 7.29 16.09; H129 3.00 7.84 15.36; H130 2.93 7.27 17.04; H131 2.25 6.27 15.73", "the path's end": "Si110 1.02 11.81 15.34; O117 0.87 10.77 16.52; H118 0.27 9.43 18.63; In119 0.72 8.77 15.95; C120 0.18 8.40 18.98; H121 1.13 7.88 18.89; H122 -0.59 7.86 18.42; H123 -0.12 8.41 20.03; C124 -1.33 8.41 15.46; H125 -1.94 9.15 15.99; H126 -1.62 7.39 15.73; H127 -1.45 8.55 14.38; C128 2.65 7.87 16.14; H129 3.20 7.98 15.21; H130 3.18 8.39 16.94; H131 2.56 6.81 16.37"}, "run_times": ["search for the lowest product with the learned potential PET-MAD and D3(BJ), 5 runs (117 to 131 atoms): 488 to 893 s each on 16 vCPUs (AMD EPYC, Intel Xeon).", "first guesses at the step's saddles with the learned potential PET-MAD and D3(BJ), 5 runs (117 to 131 atoms): 442 to 568 s each on 16 vCPUs (AMD EPYC, Intel Xeon).", "relaxations with a learned potential, and not DFT, 6 runs (115 to 131 atoms): 32 to 65 s each on one shared H100.", "checks of the proposed structures with the learned potential PET-MAD and D3(BJ), 6 runs (117 to 131 atoms): 29 to 400 s each on 8 vCPUs (AMD EPYC, Intel Xeon).", "search for the step's paths with the learned potential PET-MAD and D3(BJ) (131 atoms): 4,453 s on 16 vCPUs (AMD EPYC).", "searches for saddles and their ends with a learned potential, and not DFT, 3 runs (131 atoms): 43 to 390 s each on one shared H100.", "single points of a molecule or a capped cluster in HSE06-D3(BJ), ωB97M-V, r²SCAN+rVV10, in a triple-zeta basis, in PySCF, 7 runs (5 to 19 atoms): 11 to 131 s each on 8 vCPUs (AMD EPYC).", "CCSD(T) of a molecule or a capped cluster in a triple-zeta basis, with MP2 in a quadruple-zeta one, in PySCF, 4 runs (5 to 14 atoms): 7 to 182 s each on 8 vCPUs (AMD EPYC).", "CCSD(T) of a molecule or a capped cluster in a triple-zeta basis, with MP2 in a quadruple-zeta one, in PySCF, 3 runs (19 atoms): 247 to 409 s each on 16 vCPUs (AMD EPYC)."]}